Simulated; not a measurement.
{"formula": "Li3TaO4", "space_group": "I4/mmm", "property": "electric field gradients and quadrupole couplings", "method": {"name": "r²SCAN", "program": "dft", "known_error": "In our tests on 74 crystals, 83 quadrupole couplings of various elements lay typically 10% from the measured ones, and within 25% four times in five, though small ones can be far off."}, "notes": ["The gradients are for atoms at rest. Vzz is the tensor's principal value of largest size. A coupling is the size of eQVzz/h, for the isotope's tabulated quadrupole moment Q (Stone, IAEA, INDC(NDS)-0833, 2021). A site's number counts its element's sites in the structure's order.", "Spin–orbit coupling is left out, which can move the gradients at and beside Ta. In our tests it moved some heavy elements' by next to nothing, and Bi's in Bi₂Se₃ by over half.", "The remaining notes are on the crystal's structure and ground state.", "The gap in r²SCAN is typically 20 to 30% too narrow, by our tests."], "caution": "The crystal's structure or ground state is in some doubt; see the notes after the results.", "structure": {"cell": {"a": 4.089, "c": 8.518}, "sites": [["Li", "2a", 0, 0, 0], ["Li", "4d", 0, 0.5, 0.25], ["Ta", "2b", 0, 0, 0.5], ["O", "4c", 0, 0.5, 0], ["O", "4e", 0, 0, 0.2749]], "relaxed_in": "r²SCAN", "starting_structure": "a calculated one from the Materials Project"}, "values": {"sites": {"Li1": {"Vzz_1e21_V_per_m2": -0.013, "asymmetry": 0.0, "Vzz_axis": "along c", "isotope": "7Li", "quadrupole_coupling_size_MHz": 0.012, "highest_NQR_line_MHz": 0.006}, "Li2": {"Vzz_1e21_V_per_m2": 0.174, "asymmetry": 0.0, "Vzz_axis": "along c (towards a neighbouring O)", "isotope": "7Li", "quadrupole_coupling_size_MHz": 0.169, "highest_NQR_line_MHz": 0.084}, "Ta": {"Vzz_1e21_V_per_m2": -62.2, "asymmetry": 0.0, "isotope": "181Ta", "quadrupole_coupling_size_MHz": 4768, "highest_NQR_line_MHz": 1022}, "O1": {"Vzz_1e21_V_per_m2": -4.46, "asymmetry": 0.6, "isotope": "17O", "quadrupole_coupling_size_MHz": 2.76, "highest_NQR_line_MHz": 0.78}, "O2": {"Vzz_1e21_V_per_m2": -1.81, "asymmetry": 0.0, "isotope": "17O", "quadrupole_coupling_size_MHz": 1.12, "highest_NQR_line_MHz": 0.336}}}, "ground_state": {"method": "r²SCAN", "program": "dft", "energy_above_hull_meV_per_atom": 60, "magnetic_order": "none"}, "notes_on_the_results": {"notes": ["The remaining notes are on the crystal's structure and ground state.", "The crystal lies 60 meV per atom above another structure of this formula, a measured one (COD 2202041) in space group C2/c."]}, "run_times": {"this_property": ["r²SCAN single point with electric field gradients (8 atoms, 600 k-points): 9 s on 4 vCPUs (AMD EPYC)."]}}